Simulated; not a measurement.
{"material": "amorphous SiO₂/largely crystalline HfO₂ with an oxide layer of 75% Ti and 25% Pm", "family": "dipole layers between amorphous silica and largely crystalline hafnia", "design": {"dopant": "Ti", "codopant": "Pm", "share": 25}, "added_cations_1e14_per_cm2": {"Pm": 1.81, "Ti": 5.44}, "method": "Learned potentials made this structure. NEP89 quenched the two films, and PET-MAD relaxed them, and then, with every mass set to 25 u, melted the middle of the stack at 5000 K, held it at 3200 K for 4.5 ps, cooled it to 1400 K in 9 ps and then to 100 K, and relaxed it. r²SCAN in our DFT code at 500 eV (PAW, Γ point, dipole correction) then relaxed it for up to 12 steps, towards 0.12 eV/Å. Atoms tagged 0 stayed where the potentials put them, and those tagged 2 moved as one body. The undoped stacks' and crystalline oxides' values were calculated beforehand in our DFT code, with the same PAW files. A threshold shift is the vacuum step of a blank, which is the same stack with a layer of HfO₂, less this stack's. The learned potential is poor for open 4f shells, so it melted La in place of Pm, and only the DFT relaxation tells the two apart. There Pm is trivalent, with its 4f electrons held in the core, so their levels are left out of the gap.", "check_against_measurements": "This method missed its check: for six elements, differences between mean shifts were 0.32 V off, where 0.25 was allowed and predicting no change gives 0.44. That supports a large change's direction, and not its size. The other quantities are unchecked. No measured shift was compared for Pm. Measured with Ti alone, in other stacks: about +0.25 V for 1 nm of its oxide (Maeng et al., Applied Physics Letters 96, 082905, 2010).", "limits": "There is no silicon channel, gate metal or fixed charge, and the layer was put at the interface by hand. The potentials have no explicit long-range electrostatics. PET-MAD's energies favour large dipoles more than r²SCAN's do, so it probably exaggerates differences between layers. The slab's free faces can set its gap. The melt's height is fixed by an assumed volume for each oxide, which the added thickness mostly repeats.", "note": "This is one small glass. Its step scatters from glass to glass by 0.6 to 1.2 V, depending on the layer, so only the mean of many is a prediction. A state's shares are as our DFT code divides it among the atoms, and another division would give other shares.", "caution": "Some of these results are doubtful; see the notes after them.", "zero_of_the_shifts": "The blank only adds HfO₂ to HfO₂, which should shift nothing, yet its vacuum step lies 0.26 ± 0.05 V from that of the stack with no layer, for an unknown cause. So the zero of these shifts is unsure by about that much, and those from the blank were mostly more negative than the measured ones. This layer's mean shift is negative from the blank and positive from the stack with no layer, so the calculation doesn't show which way it moves a threshold.", "threshold_shift_of_all_cells_V": {"mean": -0.133, "standard_error": 0.073, "cells": 127, "mean_from_the_stack_with_no_layer": 0.135}, "r2SCAN": {"vacuum_step_hafnia_less_silica_eV": -1.308, "slab_gap_eV": 2.558, "highest_filled_state_shares": {"O": 0.95, "Si": 0.0, "Hf": 0.04, "Pm": 0.0, "Ti": 0.0}, "lowest_empty_state_shares": {"O": 0.2, "Si": 0.01, "Hf": 0.01, "Pm": 0.0, "Ti": 0.77}, "threshold_shift_V": -0.185, "largest_force_left_eV_per_angstrom": 0.069, "dopants": {"Pm": {"effective_coordination_number": 5.29, "oxygen_bond_angstrom": 2.376, "share_of_its_oxygens_on_Si": 0.17, "share_of_its_oxygens_on_Hf": 0.83}, "Ti": {"effective_coordination_number": 4.32, "oxygen_bond_angstrom": 1.87, "share_of_its_oxygens_on_Si": 0.22, "share_of_its_oxygens_on_Hf": 0.7}}, "Si_O_Si_bridges": 45, "oxygens_on_one_Si": 7, "O_O_bonds": 0}, "HSE06_on_that_structure": {"vacuum_step_hafnia_less_silica_eV": -1.41, "slab_gap_eV": 3.826}, "structure_from_the_learned_potentials": {"cell_angstrom": [10.5, 10.5, 29.0], "elements": "O Si Si O O Si Si O O Si O O Si O O O O O Si O O O O O O O O O Si O O Si O O O Si Si O O O Si O O O Si O O Si O O Si Si Si O Si O O O O Si O O Si Si Si O Si Si O O O O Hf Hf O Hf Hf O O O Hf Hf O O O O O O O O O O Hf O O O Hf Hf Hf O O O O O O Hf O Hf O O O O O O O O O Hf Hf Hf O O O Hf O O O Hf O O Hf Hf Hf O O Hf O O Hf O O Hf O Hf Pm Ti O Ti Ti Ti O Pm O O Ti Ti O O O O O O O O O O O", "tags": "10001011111010010011000010101010111011110000100001011100011010100010011012111211221212221212222112122111222112121122222121111112121121222211112211111111111111111111111", "positions_angstrom": [[2.582, 4.989, 11.965], [2.773, 7.508, 6.045], [5.548, 6.995, 6.849], [3.584, 1.217, 7.79], [9.781, 2.903, 15.843], [3.217, 6.475, 8.555], [10.305, 4.898, 10.522], [2.615, 2.673, 12.469], [5.02, 1.918, 9.754], [1.478, 10.118, 10.574], [8.25, 2.526, 9.183], [2.497, 7.604, 7.645], [2.642, 3.587, 10.988], [8.548, 8.969, 5.887], [0.393, 4.509, 6.624], [9.098, 10.265, 11.976], [6.854, 7.806, 7.361], [10.115, 5.268, 8.987], [3.541, 1.3, 9.389], [3.015, 10.417, 10.096], [9.142, 8.653, 8.458], [6.147, 5.694, 6.088], [2.276, 0.732, 5.658], [8.913, 0.657, 7.424], [0.428, 6.25, 11.113], [10.33, 0.14, 5.28], [6.164, 1.767, 16.722], [8.212, 4.478, 7.331], [9.838, 8.805, 15.107], [4.796, 1.503, 5.508], [0.854, 3.716, 10.948], [2.027, 4.667, 6.577], [1.034, 8.623, 9.976], [10.334, 1.942, 12.973], [2.444, 2.343, 9.906], [0.05, 9.358, 8.878], [5.262, 3.538, 9.504], [1.241, 10.335, 12.156], [6.528, 10.276, 12.227], [10.291, 10.23, 14.365], [6.69, 4.342, 6.788], [7.545, 0.778, 5.164], [4.416, 7.71, 5.893], [2.776, 3.269, 6.168], [7.728, 0.37, 11.341], [5.593, 3.934, 7.93], [2.401, 5.958, 5.61], [9.656, 5.201, 7.439], [9.346, 6.672, 6.828], [7.729, 1.984, 11.661], [8.824, 0.057, 5.892], [2.031, 6.422, 11.426], [10.339, 0.329, 12.836], [0.178, 0.279, 9.764], [1.202, 10.078, 5.985], [2.55, 5.073, 8.066], [4.798, 6.534, 8.209], [8.926, 4.329, 11.134], [2.925, 6.8, 10.128], [6.364, 1.635, 5.921], [6.504, 4.014, 10.413], [6.475, 1.238, 7.503], [7.877, 3.216, 10.62], [3.366, 1.736, 6.275], [7.773, 1.135, 8.486], [0.888, 9.844, 7.576], [0.921, 6.59, 13.931], [8.456, 7.984, 7.153], [6.737, 3.186, 5.676], [3.972, 4.224, 10.172], [7.562, 0.117, 9.744], [1.851, 8.677, 5.392], [4.669, 2.281, 19.895], [4.605, 2.224, 23.41], [7.7, 1.074, 14.826], [8.169, 0.8, 19.436], [1.115, 9.576, 19.556], [2.854, 1.075, 23.834], [7.032, 3.994, 15.396], [2.797, 5.284, 20.156], [2.852, 10.141, 22.307], [6.357, 10.139, 22.305], [1.137, 3.167, 17.7], [4.604, 3.476, 21.829], [1.946, 7.255, 12.828], [6.357, 8.767, 23.775], [9.855, 8.766, 23.787], [8.116, 8.728, 21.824], [4.487, 3.732, 18.546], [2.852, 6.328, 23.836], [3.314, 8.331, 15.605], [4.605, 0.752, 22.02], [9.852, 4.886, 22.311], [8.104, 6.004, 22.016], [6.356, 1.074, 23.834], [2.9, 9.769, 20.292], [7.779, 8.048, 19.8], [4.604, 7.474, 23.407], [5.468, 3.664, 16.738], [1.096, 8.728, 21.824], [8.107, 3.478, 21.827], [7.879, 9.004, 18.108], [6.286, 4.852, 20.229], [6.579, 9.943, 20.195], [1.104, 0.755, 22.018], [2.851, 4.887, 22.314], [4.603, 6.001, 22.021], [8.081, 4.07, 19.604], [6.812, 2.229, 19.812], [6.356, 3.516, 23.782], [2.721, 2.204, 20.235], [8.107, 0.755, 22.015], [7.726, 3.761, 17.733], [10.301, 4.764, 19.997], [1.103, 3.477, 21.831], [2.85, 8.767, 23.775], [6.354, 6.326, 23.834], [8.107, 2.222, 23.409], [6.354, 4.888, 22.311], [4.721, 5.812, 19.142], [4.605, 8.726, 21.824], [1.58, 3.056, 14.758], [5.558, 5.682, 17.326], [7.072, 10.222, 16.532], [9.662, 5.605, 16.435], [0.813, 7.688, 19.007], [0.756, 0.833, 18.745], [8.106, 7.474, 23.407], [3.567, 7.431, 18.54], [9.85, 3.514, 23.785], [2.03, 7.632, 17.029], [0.947, 2.676, 19.625], [1.101, 7.475, 23.408], [10.155, 7.593, 14.086], [9.851, 6.322, 23.836], [9.855, 10.136, 22.309], [9.854, 1.071, 23.836], [1.102, 6.003, 22.02], [4.643, 9.204, 19.322], [8.5, 0.96, 17.437], [1.616, 5.653, 17.765], [0.689, 4.5, 16.19], [2.854, 3.517, 23.786], [1.103, 2.221, 23.413], [7.73, 6.442, 16.739], [6.224, 0.693, 13.792], [3.992, 3.648, 15.443], [0.92, 3.396, 13.061], [3.421, 2.373, 14.352], [3.903, 9.828, 16.238], [4.989, 1.945, 13.517], [0.759, 1.069, 16.458], [0.335, 8.771, 16.387], [5.879, 7.482, 19.668], [8.01, 2.633, 16.093], [1.197, 5.924, 19.496], [2.504, 9.628, 17.643], [1.646, 6.311, 15.365], [5.375, 9.306, 17.349], [9.398, 2.348, 19.832], [5.523, 10.06, 15.012], [8.279, 6.263, 19.066], [4.622, 0.656, 18.907], [9.626, 9.881, 20.197], [0.313, 5.07, 13.662], [8.266, 8.815, 15.496], [3.047, 0.875, 15.412]]}, "structure_after_r2SCAN": {"cell_angstrom": [10.5, 10.5, 29.0], "elements": "O Si Si O O Si Si O O Si O O Si O O O O O Si O O O O O O O O O Si O O Si O O O Si Si O O O Si O O O Si O O Si O O Si Si Si O Si O O O O Si O O Si Si Si O Si Si O O O O Hf Hf O Hf Hf O O O Hf Hf O O O O O O O O O O Hf O O O Hf Hf Hf O O O O O O Hf O Hf O O O O O O O O O Hf Hf Hf O O O Hf O O O Hf O O Hf Hf Hf O O Hf O O Hf O O Hf O Hf Pm Ti O Ti Ti Ti O Pm O O Ti Ti O O O O O O O O O O O", "tags": "10001011111010010011000010101010111011110000100001011100011010100010011012111211221212221212222112122111222112121122222121111112121121222211112211111111111111111111111", "positions_angstrom": [[2.53, 5.053, 11.984], [2.773, 7.508, 6.045], [5.548, 6.995, 6.849], [3.584, 1.217, 7.79], [9.947, 3.17, 15.83], [3.217, 6.475, 8.555], [10.311, 4.925, 10.517], [2.682, 2.784, 12.462], [5.027, 1.949, 9.758], [1.472, 10.181, 10.563], [8.228, 2.54, 9.176], [2.497, 7.604, 7.645], [2.643, 3.627, 10.964], [8.548, 8.969, 5.887], [0.393, 4.509, 6.624], [9.198, 10.459, 12.025], [6.854, 7.806, 7.361], [10.115, 5.268, 8.987], [3.553, 1.318, 9.388], [3.018, 10.435, 10.074], [9.142, 8.653, 8.458], [6.147, 5.694, 6.088], [2.276, 0.732, 5.658], [8.913, 0.657, 7.424], [0.402, 6.295, 11.112], [10.33, 0.14, 5.28], [6.299, 2.132, 16.649], [8.212, 4.478, 7.331], [9.974, 9.127, 15.097], [4.796, 1.503, 5.508], [0.896, 3.778, 10.883], [2.027, 4.667, 6.577], [1.03, 8.66, 10.01], [10.443, 2.206, 12.947], [2.464, 2.366, 9.901], [0.05, 9.358, 8.878], [5.259, 3.569, 9.508], [1.293, 10.522, 12.13], [6.626, 10.327, 12.277], [10.438, 10.571, 14.405], [6.69, 4.342, 6.788], [7.545, 0.778, 5.164], [4.416, 7.71, 5.893], [2.776, 3.269, 6.168], [7.793, 0.424, 11.358], [5.593, 3.934, 7.93], [2.401, 5.958, 5.61], [9.656, 5.201, 7.439], [9.346, 6.672, 6.828], [7.712, 2.044, 11.66], [8.824, 0.057, 5.892], [2.003, 6.493, 11.402], [10.438, 0.593, 12.842], [0.173, 0.304, 9.727], [1.202, 10.078, 5.985], [2.55, 5.073, 8.066], [4.798, 6.534, 8.209], [8.937, 4.355, 11.127], [2.919, 6.807, 10.112], [6.364, 1.635, 5.921], [6.505, 4.063, 10.4], [6.475, 1.238, 7.503], [7.875, 3.261, 10.604], [3.366, 1.736, 6.275], [7.773, 1.135, 8.486], [0.888, 9.844, 7.576], [1.004, 6.872, 13.916], [8.456, 7.984, 7.153], [6.737, 3.186, 5.676], [3.971, 4.273, 10.175], [7.608, 0.133, 9.766], [1.851, 8.677, 5.392], [4.808, 2.7, 19.831], [4.755, 2.636, 23.342], [7.84, 1.341, 14.784], [8.312, 1.228, 19.436], [1.262, 9.956, 19.463], [3.004, 1.487, 23.766], [7.218, 4.272, 15.286], [2.974, 5.658, 20.098], [3.002, 10.553, 22.238], [6.508, 10.552, 22.237], [1.322, 3.518, 17.633], [4.755, 3.889, 21.76], [1.996, 7.415, 12.731], [6.507, 9.179, 23.707], [10.005, 9.178, 23.718], [8.266, 9.141, 21.755], [4.639, 4.114, 18.438], [3.003, 6.74, 23.767], [3.457, 8.66, 15.576], [4.755, 1.164, 21.951], [10.002, 5.298, 22.243], [8.254, 6.416, 21.947], [6.506, 1.487, 23.765], [3.03, 10.144, 20.227], [7.926, 8.401, 19.754], [4.754, 7.886, 23.339], [5.658, 4.041, 16.642], [1.247, 9.14, 21.755], [8.257, 3.891, 21.758], [7.977, 9.137, 17.962], [6.419, 5.235, 20.161], [6.764, 10.316, 20.105], [1.254, 1.167, 21.95], [3.002, 5.3, 22.245], [4.754, 6.414, 21.952], [8.218, 4.463, 19.522], [6.943, 2.628, 19.796], [6.506, 3.928, 23.713], [2.865, 2.584, 20.19], [8.257, 1.167, 21.947], [7.836, 4.102, 17.667], [10.463, 5.159, 19.926], [1.254, 3.889, 21.763], [3.001, 9.179, 23.707], [6.505, 6.738, 23.766], [8.257, 2.634, 23.34], [6.505, 5.3, 22.242], [4.891, 6.194, 19.04], [4.756, 9.139, 21.755], [1.74, 3.336, 14.756], [5.782, 6.07, 17.246], [7.201, 10.527, 16.497], [9.787, 5.942, 16.428], [0.965, 8.05, 18.968], [0.888, 1.22, 18.664], [8.256, 7.886, 23.338], [3.717, 7.807, 18.48], [10.0, 3.926, 23.716], [2.159, 7.975, 16.979], [1.102, 3.05, 19.551], [1.251, 7.887, 23.339], [10.295, 7.936, 14.047], [10.002, 6.735, 23.767], [10.005, 10.548, 22.24], [10.005, 1.483, 23.768], [1.252, 6.415, 21.951], [4.79, 9.59, 19.305], [8.579, 1.234, 17.439], [1.78, 6.007, 17.712], [0.791, 4.848, 16.154], [3.005, 3.929, 23.718], [1.254, 2.633, 23.345], [7.909, 6.898, 16.791], [6.371, 0.939, 13.732], [4.202, 3.956, 15.309], [1.049, 3.657, 13.107], [3.6, 2.642, 14.292], [4.026, 10.167, 16.208], [5.121, 2.172, 13.412], [0.975, 1.466, 16.414], [0.447, 9.069, 16.386], [6.02, 7.855, 19.652], [8.146, 2.932, 16.016], [1.368, 6.296, 19.444], [2.599, 9.99, 17.583], [1.771, 6.648, 15.328], [5.487, 9.684, 17.333], [9.55, 2.756, 19.776], [5.638, 10.397, 14.997], [8.41, 6.606, 19.029], [4.764, 1.041, 18.894], [9.764, 10.266, 20.118], [0.4, 5.338, 13.726], [8.391, 9.105, 15.437], [3.147, 1.201, 15.399]]}, "notes_on_the_results": {"known_limit": "Where our DFT code holds a lanthanide's 4f shell in the core, it uses pslibrary's PAW files with an added f projector. That projector was set by agreement with VASP, so a repeat in VASP isn't wholly independent. "}, "run_times": ["melt and quench of 2 cells with the learned potential PET-MAD, 64 runs (167 atoms): 2,032 to 8,424 s each on 4 vCPUs (AMD EPYC, Intel Xeon).", "r²SCAN relaxation in our DFT code, 128 runs (167 atoms): 123 to 1,285 s each on 16 vCPUs (AMD EPYC, Intel Xeon).", "HSE06 single point in our DFT code, 4 runs (167 atoms): 502 to 1,219 s each on 16 vCPUs (AMD EPYC, Intel Xeon)."]}